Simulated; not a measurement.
{"formula": "Ca2Ag5Al5", "space_group": "Pmmm", "property": "plasma frequency and Fermi velocity", "method": {"name": "r²SCAN", "program": "The DFT code and BoltzTraP2 26.3.1", "known_error": "In our tests on 28 metals, its plasma frequencies missed the measured ones by 13% in the median and were mostly too high, most of all in the magnets Fe and FeSn, at 1.7 and 2.6 times the measured."}, "notes": ["BoltzTraP2 interpolated the bands from 2716 irreducible k-points. The sums over the Fermi surface are at 300 K, without spin–orbit coupling. The plasma frequency is Drude's, unscreened. All electrons are taken to have one mean free path λ, which isn't calculated. Correlations that make electrons heavier are left out."], "caution": "The crystal's structure or ground state is in some doubt; see the notes after the results.", "values": {"plasma_frequency_eV": 4.76, "rms_fermi_velocity_1e5_m_per_s": 7.03, "resistivity_times_mean_free_path_1e-16_ohm_m2": 16.7, "lowest_plasma_frequency_eV": 4.32, "highest_plasma_frequency_eV": 5.47, "resistivity_times_mean_free_path_along_best_axis_1e-16_ohm_m2": 13.4, "resistivity_times_mean_free_path_along_worst_axis_1e-16_ohm_m2": 19.1}, "structure": {"cell": {"a": 4.427, "b": 5.445, "c": 9.637}, "sites": [["Ca", "1a", 0, 0, 0], ["Ca", "1g", 0, 0.5, 0.5], ["Ag", "1d", 0.5, 0, 0.5], ["Ag", "2q", 0, 0, 0.3196], ["Ag", "2r", 0, 0.5, 0.166], ["Al", "1f", 0.5, 0.5, 0], ["Al", "4v", 0.5, 0.252, 0.253]], "relaxed_in": "r²SCAN", "starting_structure": "a calculated one from the Open Quantum Materials Database"}, "ground_state": {"method": "r²SCAN", "program": "dft", "energy_above_hull_meV_per_atom": 1, "magnetic_order": "none"}, "notes_on_the_results": {"notes": ["The plasma frequency is 5.47 eV along a, 4.39 along b and 4.32 along c, with a root mean square of 4.76. On their own k-mesh, these sums have 0.34 states per eV and atom at the Fermi level.", "The resistivity times λ is 13.4 × 10⁻¹⁶ Ω m² along a, 19.1 along b and 19.1 along c, with a harmonic mean of 16.7.", "The remaining notes are on the crystal's structure and ground state.", "Learned potentials relaxed some other structures of this formula and put them higher, and DFT didn't calculate them, so one may still be lower."]}, "run_times": {"this_property": ["r²SCAN single point with band energies, 11 runs (12 atoms, 180 k-points): from 8 s (bands at 72 k-points) to 27 s (bands at 905 k-points) on 16 vCPUs (AMD EPYC), summing to 3.0 min.", "BoltzTraP2, band interpolation and Boltzmann transport, 5 runs (12 atoms, 6 bands): from 8 s (162 irreducible k-points) to 42 s (2,716 irreducible k-points) on 4 vCPUs (Intel Xeon), summing to 81 s.", "Together these used 53 vCPU-minutes."]}}